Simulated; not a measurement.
{"formula": "Y2CoIrB2N2", "space_group": "P-4m2", "property": "optical response and colour of a metal", "method": {"name": "r²SCAN", "program": "dft", "known_error": "In our tests on 21 metals, its reflectance near 633 nm missed the measured one by 4 percentage points in the median, but by 19 to 28 in copper, TiN and AuAl₂, and in an earlier test by 38 in VN."}, "notes": ["The spectrum is that of independent particles, without local fields or spin–orbit coupling. The free electrons' damping isn't calculated, but taken as 0.1 eV. The transitions between bands are smeared by 0.1 eV, and their lifetimes, which would smooth peaks and dips, are left out.", "A reflectance is a flat surface's at normal incidence, and the colour is that of its mirror reflection in daylight. They and ε are means over polarisations. The film is free-standing and has that mean ε, and the sunlight is AM1.5G. The sphere is far smaller than the wavelength, and a value for a range is a mean over photon energy.", "These are the figures of the magnetic order that is given, and can change much with that order. The plasma energy and colour can be far off if the moments are false.", "The lowest plasmon is taken as the first energy at which ε₁ rises through zero with an ε₂ under 2, or under 5 if that zero is sharp. The strongest peak of energy loss can lie far higher. Over 8 eV ε₁ often grazes zero, so the plasmon can be many eV wide, and another zero could have counted. Its energy hasn't been tested against measurement."], "caution": "The crystal's structure or ground state is in some doubt; see the notes after the results.", "values": {"unscreened_plasma_energy_of_free_electrons_eV": 3.05, "least_unscreened_plasma_energy_over_polarisations_eV": 2.8, "polarisation_of_plasmon_and_onset": "across c", "lowest_plasmon_eV": 15.52, "interband_onset_eV": null, "reflectance_percent": {"450 nm": 34, "550 nm": 36, "633 nm": 41, "650 nm": 41}, "permittivity_at_633_nm": {"ε1": 2.7, "ε2": 10}, "interband_ε2": {"0.5 eV": 12, "0.75 eV": 19, "1 eV": 29, "1.25 eV": 28, "1.5 eV": 15, "2 eV": 10, "3 eV": 11, "5 eV": 6.2}, "colour_CIELAB": {"L*": 67, "a*": 4, "b*": 3, "C*": 4}, "sunlight_absorbed_by_an_opaque_piece_percent": 54, "daylight_through_a_10_nm_film_percent": 43, "width_of_hyperbolic_range_eV": 0.0, "absorption_of_a_small_sphere_in_water_um2_per_um3": {"400 to 700 nm": 17, "700 to 1350 nm": 6.9}, "mean_interband_ε2_from_800_to_2500_nm": 22}, "structure": {"cell": {"a": 3.566, "c": 7.551}, "sites": [["Y", "2g", 0, 0.5, 0.3367], ["Co", "1a", 0, 0, 0], ["Ir", "1b", 0.5, 0.5, 0], ["B", "2g", 0, 0.5, 0.8441], ["N", "2g", 0, 0.5, 0.6445]], "relaxed_in": "r²SCAN", "starting_structure": "a calculated one from the Open Quantum Materials Database"}, "ground_state": {"method": "r²SCAN", "program": "dft", "energy_above_hull_meV_per_atom": 0, "magnetic_order": "ferromagnetic", "kind_of_order_is_decided_in_this_method": false}, "notes_on_the_results": {"notes": ["The free electrons' plasma energy is 3.05 eV (3.2 across c and 2.8 along c). The plasmon is given for light polarised across c, where the crystal conducts best. That polarisation's ε₁ first rises through zero at 0.52 eV, but with an ε₂ of 23 that is too damped to count as a plasmon. The lowest zero that is sharp, or has little loss, is the plasmon at 15.52 eV.", "Up to 8 eV, the mean ε₂ of the transitions between bands has local peaks of 31 at 1.1 eV, 11 at 3.1 eV and 7.3 at 6.3 eV. For light polarised across c, the ε₂ of the transitions between bands is already over 1 at 0.3 eV, the lowest energy that is looked at, so no onset is given. A clear window, in which it stays under 1 just above the plasmon, is looked for only where the plasmon lies under 5 eV.", "The absorption of a small sphere of it in water has no strong, clear peak between 0.5 and 5 eV, but rises to 43 μm² per μm³ by 5 eV. The sphere's plasmon needs ε₁ near −3.5 and a small ε₂.", "From 3.91 eV to 4.87 eV, ε₁ is negative for one polarisation and positive for another, and that is the widest of several such stretches. But to count as hyperbolic it has to be larger in size than ε₂ in both, and no such range is 0.05 eV wide. Within that stretch it comes nearest at 4.36 eV, where ε is 4.2 + 5.1i across c and −0.48 + 8.3i along c.", "The remaining notes are on the crystal's structure and ground state.", "The magnetic order is undecided, since the lowest states are too close to rank with confidence. DFT often gives a metal weak moments that the real one lacks, so this one's may not be real."]}, "run_times": {"this_property": ["r²SCAN single point with independent-particle optics (8 atoms, 968 k-points, 52 empty bands, k·p interpolation between the k-points, spin-polarised): 13 min on 16 vCPUs (AMD EPYC)."]}}